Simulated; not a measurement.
{"fragment": "H", "formula": "H", "covered_by": "Si*, 18 in the cell, or 11.8 a nm²", "face": "TaSi₂(10-12)", "about": "Part of a network of reactions for the thermal atomic layer deposition of TaSi2 on itself. The slab was cut from the crystal at rev-vdW-DF2's lattice (a = 4.800, c = 6.586 Å), and is 7.6 Å thick, with its lowest 52% of atoms held and Si outermost. In rev-vdW-DF2 it had the lowest surface energy of 24 endings of 6 low-index faces that aren't polar, each in its smallest cell, at chemical potentials midway between those of the film's equilibria with its two neighbouring solids. In rev-vdW-DF2's tests of this slab with Cl, CO and an adatom, a finer k-mesh than the energies' moved an energy of adsorption by up to 0.009 eV (0.6%), a wider cell (where the site was the same) by 0.01 eV (0.7%), and more held layers by 0.06 eV (3.8%), where the percentages are of those energies' mean size.", "method": "Plane-wave PAW DFT in our DFT code. rev-vdW-DF2 made the structures and vibrations, from starts that learned potentials proposed, and r²SCAN+rVV10, optB88-vdW and RPBE are single points on those structures. optB88-vdW is close kin to rev-vdW-DF2, so their agreement shows little. RPBE has no dispersion, so it binds large fragments too weakly, to the slab and to each other. A star marks what is adsorbed. Energies are electronic, with no zero-point energy unless they say so. PET-MAD ran with D3 dispersion. The slab is Ta27Si60, with its lowest 45 atoms held, in a cell of 1.53 nm² by 25 Å, with a dipole correction. Its k-mesh is 2×2 shifted for structures and 3×3 shifted for energies, which are extrapolated from a Gaussian smearing of 0.2 eV. Each energy had a search for lower electronic states. rev-vdW-DF2's also tested for a magnet, and the other methods have spin only where it found one. In a bond or a structure the slab's atoms are marked (s) and the layer's (l), and z is from the slab's highest atom under the layer alone. Atoms count as bonded within 1.22 times the sum of their covalent radii plus 0.1 Å, and hollows of different stacking aren't told apart. Wavenumbers are with the slab held still, so by the reduced mass the stretch of a bond to one of its atoms is too low, by up to about half where that atom is much the lighter. The layer is held still too, so the stretch of a heavy atom's bond to one of its light atoms can be several times too low. The layer serves as the surface. Its atoms stay near their places in the lowest arrangement found in which all touch the slab, and none of the slab's moves by over about 1.8 Å. Each energy is taken against that layer alone. Whatever the equation names is added to the whole layer. Whether such a layer would form, or last at a process's temperature, isn't tested here.", "the_layer_alone_in_rev-vdW-DF2": {"copies_by_their_bonds": {"Si to 1 Si and 1 Ta": 5, "Si to 3 Si and 1 Ta": 4, "Si to 2 Si and 2 Ta": 4, "Si to 1 Si": 2, "Si to 4 Si and 2 Ta": 1, "Si to 1 Si and 2 Ta": 1, "no bond to the slab": 1}, "contacts_of_bonding_length_between_copies": {"Si–Si": 20}, "it_rebuilds_the_face": "It moves atoms of the slab by up to about 1.6 Å."}, "known_errors": ["Against 9 binding energies of H, O and small molecules on Ru, Rh and Ir, derived from measurements, the mean absolute error was 0.33 eV (29% of the mean size) in rev-vdW-DF2, 0.49 (43%) in r²SCAN+rVV10, 0.33 (29%) in optB88-vdW and 0.29 (25%) in RPBE. In rev-vdW-DF2, all of them were too strong. RPBE's error is mostly that of NH₃ and two alkanes, which it binds too weakly or not at all. In rev-vdW-DF2, 7 differences between them of over 0.2 eV (0.61 on average) were 25% off, and 100% had the right sign. So rev-vdW-DF2 missed our pass mark (0.2 eV and 25%, with differences under 50% off and 85% right in sign). Trends between faces are barely tested. No measured case had a halogen, a precursor or a large ligand, or was on Mo or a compound.", "That check is of clean faces. Among spectators only two values were checked, water's binding among O on Ru and CO's barrier to burning among O on Rh (with 0.44 of a layer, against the measured 0.5), and the mean absolute error was 0.18 eV (20% of the mean size) in rev-vdW-DF2, 0.33 (37%) in r²SCAN+rVV10, 0.18 (21%) in optB88-vdW and 0.27 (30%) in RPBE. These are too few for a pass.", "A lower arrangement may exist. A fragment that is no step's reactant has seldom had such a start.", "Of 161 random states and tops on covered faces, a search twice as long from another seed found one lower by over 0.1 eV for 29 (18%), by 1.12 eV at most, and only a higher one for 25. It found one for 1 of the 2 that had none.", "In 14 random cases with no spin in the narrower cells, VASP's r²SCAN+rVV10 gave the saddles' heights over their two ends within 0.008 eV of this program's on average (1.0% of their mean size), and 0.04 eV at worst."], "search": "The learned potential PET-MAD relaxed 32 starts. Another learned potential relaxed the lowest again, with more starts. DFT relaxed 2 of the proposed structures.", "reaction": "0.5 H2(g) → H*", "its_energy_eV": {"covered": {"rev-vdW-DF2": -0.59, "r²SCAN+rVV10": -0.69, "optB88-vdW": -0.6, "RPBE": -0.51, "range": "0.18 eV, 30% of their mean size (0.10 eV without RPBE)", "signs": "agree"}, "clean": {"rev-vdW-DF2": -0.36, "r²SCAN+rVV10": -0.46, "optB88-vdW": -0.33, "RPBE": -0.22}}, "rise_from_the_clean_face_eV": {"rev-vdW-DF2": -0.23, "r²SCAN+rVV10": -0.23, "optB88-vdW": -0.27, "RPBE": -0.29, "range": "0.06 eV, 24% of their mean size (0.04 eV without RPBE)", "signs": "agree"}, "in_rev-vdW-DF2": {"bonded": "H to 1 Si", "bonded_on_the_clean_face": "H to 1 Si and 1 Ta", "bonds_to_the_slab_Å": {"H1–Si(l)": [1.5]}, "bader_charge_e": -0.61, "work_function_eV": {"the_layer_alone": 4.92, "with_it": 4.82}, "wavenumbers_cm-1": "528 571 2058", "structure_Å": "H1 0.00 0.00 3.03; Si(l) 0.02 0.34 1.57"}, "run_times": ["a search for a fragment's layers with the learned potential PET-MAD (120 atoms): 3,167 s on 16 vCPUs (AMD EPYC).", "anneals by molecular dynamics, and relaxations with a learned potential, and not DFT (105 atoms): 94 s on one shared H100.", "relaxations with a learned potential, and not DFT, 2 runs (105 to 106 atoms): 2 to 7 s each on one shared H100.", "rev-vdW-DF2 relaxation of a slab in our DFT code, 7 runs (105 to 106 atoms): 73 to 184 s each on 16 vCPUs (AMD EPYC).", "rev-vdW-DF2 single point on a slab in our DFT code, with a search for lower electronic states, 4 runs (105 to 106 atoms): 61 to 586 s each on 16 vCPUs (AMD EPYC, Intel Xeon).", "a search for a fragment's poses with the learned potential PET-MAD (106 atoms): 124 s on 16 vCPUs (Intel Xeon).", "r²SCAN+rVV10 single point on a slab in our DFT code, with a search for lower electronic states, 2 runs (105 to 106 atoms): 172 to 223 s each on 16 vCPUs (AMD EPYC).", "optB88-vdW single point on a slab in our DFT code, with a search for lower electronic states, 2 runs (105 to 106 atoms): 82 to 97 s each on 16 vCPUs (AMD EPYC).", "RPBE single point on a slab in our DFT code, with a search for lower electronic states, 2 runs (105 to 106 atoms): 51 to 86 s each on 16 vCPUs (AMD EPYC, Intel Xeon).", "rev-vdW-DF2 force constants of an adsorbate by finite differences in our DFT code (106 atoms): 163 s on 16 vCPUs (Intel Xeon)."]}